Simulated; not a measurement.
{"material": "amorphous SiO₂/largely crystalline HfO₂ with an oxide layer of 75% Sr and 25% Al", "family": "dipole layers between amorphous silica and largely crystalline hafnia", "design": {"dopant": "Al", "codopant": "Sr", "share": 75}, "added_cations_1e14_per_cm2": {"Al": 1.81, "Sr": 5.44}, "method": "Learned potentials made this structure. NEP89 quenched the two films, and PET-MAD relaxed them, and then, with every mass set to 25 u, melted the middle of the stack at 5000 K, held it at 3200 K for 4.5 ps, cooled it to 1400 K in 9 ps and then to 100 K, and relaxed it. r²SCAN at 500 eV (PAW, Γ point, dipole correction) then relaxed it for up to 12 steps, towards 0.12 eV/Å. Atoms tagged 0 stayed where the potentials put them, and those tagged 2 moved as one body. The undoped stacks' and crystalline oxides' values were calculated beforehand in the DFT code, with the same PAW files. A threshold shift is the vacuum step of a blank, which is the same stack with a layer of HfO₂, less this stack's.", "check_against_measurements": "This method missed its check: for six elements, differences between mean shifts were 0.32 V off, where 0.25 was allowed and predicting no change gives 0.44. That supports a large change's direction, and not its size. The other quantities are unchecked. Measured with Al alone, in other stacks: +40 mV for each 10¹⁴/cm² (Suarez-Segovia et al., IEEE Electron Device Letters), and +0.12 V for 0.56 nm of its oxide (Zheng et al., IEEE Transactions on Electron Devices, 2022). Measured with Sr alone, in other stacks: the most negative of five caps of unknown dose (Kirsch et al., Applied Physics Letters, 2008), whose shifts were 0.25 to 0.6 V in size (Sivasubramani et al., VLSI Symposium 2007).", "limits": "There is no silicon channel, gate metal or fixed charge, and the layer was put at the interface by hand. The potentials have no explicit long-range electrostatics. PET-MAD's energies favour large dipoles more than r²SCAN's do, so it probably exaggerates differences between layers. The slab's free faces can set its gap. The melt's height is fixed by an assumed volume for each oxide, which the added thickness mostly repeats.", "note": "This is one small glass. Its step scatters from glass to glass by 0.6 to 1.2 V, depending on the layer, so only the mean of many is a prediction. A state's shares are as the DFT code divides it among the atoms, and another division would give other shares.", "zero_of_the_shifts": "The blank only adds HfO₂ to HfO₂, which should shift nothing, yet its vacuum step lies 0.26 ± 0.05 V from that of the stack with no layer, for an unknown cause. So the zero of these shifts is unsure by about that much, and those from the blank were mostly more negative than the measured ones.", "threshold_shift_of_all_cells_V": {"mean": -0.864, "standard_error": 0.083, "cells": 128, "mean_from_the_stack_with_no_layer": -0.599}, "r2SCAN": {"vacuum_step_hafnia_less_silica_eV": 1.022, "slab_gap_eV": 3.205, "highest_filled_state_shares": {"Si": 0.0, "O": 0.95, "Hf": 0.05, "Sr": 0.0, "Al": 0.0}, "lowest_empty_state_shares": {"Si": 0.21, "O": 0.72, "Hf": 0.02, "Sr": 0.04, "Al": 0.0}, "threshold_shift_V": -2.801, "largest_force_left_eV_per_angstrom": 0.065, "dopants": {"Al": {"effective_coordination_number": 3.9, "oxygen_bond_angstrom": 1.748, "share_of_its_oxygens_on_Si": 0.25, "share_of_its_oxygens_on_Hf": 0.75}, "Sr": {"effective_coordination_number": 5.35, "oxygen_bond_angstrom": 2.526, "share_of_its_oxygens_on_Si": 0.16, "share_of_its_oxygens_on_Hf": 0.88}}, "Si_O_Si_bridges": 45, "oxygens_on_one_Si": 6, "O_O_bonds": 0}, "structure_from_the_learned_potentials": {"cell_angstrom": [10.5, 10.5, 29.0], "elements": "Si O O Si O O O O O O O O O O Si O O O O Si O Si O Si O O O Si O O Si O Si Si O O O O O Si O O Si Si Si Si Si O O O O O O Si Si O O O Si Si Si Si O O O O O O Si Si O O O O O Hf O O Hf Hf O O O Hf Hf O Hf O Hf O O Hf O O O O O O O O O O Hf Hf O Hf O Hf Hf Hf O O Hf O O O O O O O O Hf O O O O O O Hf O O Hf O Hf Hf O Hf O Hf Hf Hf O O O O O O Sr O Sr O O Sr Sr O O Al Al Sr O Sr", "tags": "01100000110010110111111101010010011001101110101111100110110000110000011012222112121222122211122222122121112111112111221112112121122211112221212211111111111111111", "positions_angstrom": [[5.218, 5.362, 8.033], [2.045, 6.563, 11.47], [8.243, 4.953, 9.987], [4.324, 3.213, 6.144], [1.137, 1.319, 5.959], [6.629, 0.207, 6.162], [0.399, 10.289, 8.114], [4.559, 6.758, 7.474], [2.319, 4.588, 9.719], [0.291, 1.753, 12.654], [2.836, 3.386, 5.502], [2.194, 7.564, 6.69], [0.899, 8.6, 10.132], [7.838, 1.337, 8.279], [1.443, 3.276, 9.318], [10.428, 6.239, 9.949], [4.456, 1.588, 6.272], [8.882, 8.998, 9.615], [5.012, 7.05, 11.94], [9.169, 1.825, 12.311], [5.36, 5.524, 9.644], [4.803, 9.424, 9.317], [4.573, 9.486, 10.942], [7.639, 4.009, 11.149], [0.028, 6.51, 5.541], [8.408, 0.902, 13.351], [10.154, 7.907, 7.695], [0.603, 7.25, 11.022], [5.563, 3.87, 5.268], [4.366, 4.037, 7.566], [1.618, 2.454, 12.032], [4.326, 9.26, 6.321], [7.028, 4.199, 5.969], [9.633, 5.066, 9.182], [10.387, 7.592, 12.379], [3.38, 8.829, 8.686], [7.637, 2.713, 6.178], [6.185, 8.488, 9.197], [9.092, 1.38, 10.731], [1.472, 2.885, 6.238], [3.983, 4.751, 11.744], [7.053, 8.494, 11.65], [5.446, 8.628, 12.059], [0.607, 7.782, 6.371], [2.487, 5.035, 11.255], [0.201, 0.11, 6.492], [7.376, 9.087, 10.167], [6.578, 4.95, 11.949], [3.038, 0.185, 14.643], [8.689, 3.417, 12.256], [2.908, 1.914, 12.79], [1.792, 2.91, 7.83], [9.182, 0.542, 6.181], [5.261, 5.615, 11.255], [7.702, 1.432, 9.867], [9.522, 5.233, 7.591], [6.922, 2.767, 10.381], [1.754, 2.141, 10.444], [10.381, 8.952, 8.927], [7.81, 1.194, 6.677], [5.103, 0.162, 6.714], [3.623, 8.076, 7.26], [10.381, 3.653, 9.454], [6.922, 0.132, 10.362], [5.194, 0.178, 8.322], [0.514, 9.245, 5.657], [6.644, 5.122, 7.264], [0.252, 3.848, 5.765], [9.777, 5.136, 6.004], [3.351, 1.783, 14.373], [1.507, 4.094, 12.194], [8.309, 4.967, 5.282], [0.061, 3.798, 15.687], [5.408, 8.453, 21.908], [5.409, 5.734, 21.723], [1.911, 6.989, 23.305], [1.91, 5.735, 21.723], [6.085, 0.188, 16.105], [8.75, 3.146, 19.602], [5.406, 1.733, 23.297], [2.795, 7.002, 18.614], [3.656, 0.44, 23.661], [3.926, 1.906, 19.785], [7.157, 9.571, 22.194], [0.158, 4.326, 22.211], [1.905, 3.208, 21.915], [2.552, 7.402, 16.543], [7.154, 2.88, 23.731], [8.904, 1.733, 23.299], [8.907, 3.212, 21.918], [8.723, 7.489, 18.21], [4.407, 6.427, 19.675], [9.268, 2.397, 17.836], [7.157, 8.135, 23.727], [1.901, 0.485, 21.71], [8.912, 5.739, 21.729], [8.904, 0.486, 21.71], [1.91, 8.455, 21.907], [7.184, 4.546, 20.02], [0.155, 2.88, 23.732], [5.406, 0.482, 21.709], [5.327, 2.497, 17.543], [3.657, 4.323, 22.204], [2.083, 2.581, 19.698], [2.21, 5.542, 15.964], [8.784, 3.876, 16.529], [3.659, 8.137, 23.726], [2.039, 9.38, 18.969], [8.919, 9.252, 19.094], [8.194, 0.18, 15.299], [1.524, 0.796, 18.885], [3.605, 4.427, 20.136], [5.408, 6.987, 23.306], [5.958, 7.429, 19.031], [5.269, 5.132, 18.446], [0.215, 3.708, 20.158], [7.154, 0.439, 23.666], [3.661, 5.692, 23.678], [7.167, 5.184, 16.555], [9.026, 4.829, 18.352], [7.888, 8.757, 15.23], [3.658, 9.572, 22.19], [7.33, 9.586, 20.075], [0.81, 8.219, 17.593], [7.158, 5.692, 23.684], [7.045, 2.078, 19.655], [8.908, 8.458, 21.916], [0.219, 9.117, 20.011], [9.796, 8.22, 16.133], [5.408, 3.207, 21.912], [0.166, 5.692, 23.687], [1.904, 1.733, 23.298], [9.29, 6.444, 15.459], [5.373, 3.246, 19.358], [7.212, 5.96, 18.409], [3.62, 9.235, 20.076], [0.159, 9.573, 22.192], [0.153, 0.438, 23.667], [8.91, 6.99, 23.312], [4.532, 9.58, 15.452], [7.157, 4.326, 22.209], [3.24, 9.471, 17.15], [3.655, 2.881, 23.727], [0.162, 8.136, 23.725], [4.878, 2.149, 14.633], [10.144, 10.155, 15.123], [2.355, 2.625, 15.294], [0.446, 6.161, 19.323], [7.65, 2.323, 15.685], [5.437, 0.03, 19.093], [8.95, 10.124, 17.312], [4.394, 7.625, 15.66], [6.827, 6.737, 14.72], [0.644, 1.218, 16.744], [1.196, 7.935, 15.086], [5.25, 9.147, 13.544], [1.754, 3.929, 16.302], [5.93, 2.022, 16.029], [1.064, 9.61, 13.332], [1.841, 3.391, 17.932], [0.524, 5.792, 14.052]]}, "structure_after_r2SCAN": {"cell_angstrom": [10.5, 10.5, 29.0], "elements": "Si O O Si O O O O O O O O O O Si O O O O Si O Si O Si O O O Si O O Si O Si Si O O O O O Si O O Si Si Si Si Si O O O O O O Si Si O O O Si Si Si Si O O O O O O Si Si O O O O O Hf O O Hf Hf O O O Hf Hf O Hf O Hf O O Hf O O O O O O O O O O Hf Hf O Hf O Hf Hf Hf O O Hf O O O O O O O O Hf O O O O O O Hf O O Hf O Hf Hf O Hf O Hf Hf Hf O O O O O O Sr O Sr O O Sr Sr O O Al Al Sr O Sr", "tags": "01100000110010110111111101010010011001101110101111100110110000110000011012222112121222122211122222122121112111112111221112112121122211112221212211111111111111111", "positions_angstrom": [[5.218, 5.362, 8.033], [2.063, 6.539, 11.423], [8.26, 4.954, 10.006], [4.324, 3.213, 6.144], [1.137, 1.319, 5.959], [6.629, 0.207, 6.162], [0.399, 10.289, 8.114], [4.559, 6.758, 7.474], [2.335, 4.556, 9.706], [0.311, 1.717, 12.633], [2.836, 3.386, 5.502], [2.194, 7.564, 6.69], [0.906, 8.583, 10.112], [7.838, 1.337, 8.279], [1.438, 3.256, 9.32], [10.472, 6.22, 9.881], [4.456, 1.588, 6.272], [8.884, 9.006, 9.593], [5.015, 7.035, 11.898], [9.187, 1.782, 12.306], [5.366, 5.504, 9.634], [4.81, 9.419, 9.313], [4.591, 9.468, 10.928], [7.657, 3.989, 11.158], [0.028, 6.51, 5.541], [8.424, 0.842, 13.313], [10.154, 7.907, 7.695], [0.615, 7.214, 10.983], [5.563, 3.87, 5.268], [4.366, 4.037, 7.566], [1.634, 2.401, 11.996], [4.326, 9.26, 6.321], [7.028, 4.199, 5.969], [9.637, 5.046, 9.181], [10.357, 7.522, 12.316], [3.38, 8.829, 8.686], [7.637, 2.713, 6.178], [6.194, 8.495, 9.151], [9.108, 1.361, 10.713], [1.472, 2.885, 6.238], [3.996, 4.726, 11.734], [7.063, 8.462, 11.604], [5.467, 8.607, 12.042], [0.607, 7.782, 6.371], [2.501, 5.005, 11.243], [0.201, 0.11, 6.492], [7.377, 9.082, 10.141], [6.584, 4.929, 11.94], [3.041, 0.109, 14.523], [8.708, 3.386, 12.252], [2.959, 1.857, 12.676], [1.792, 2.91, 7.83], [9.182, 0.542, 6.181], [5.268, 5.592, 11.247], [7.715, 1.423, 9.872], [9.522, 5.233, 7.591], [6.939, 2.763, 10.366], [1.736, 2.092, 10.402], [10.381, 8.952, 8.927], [7.81, 1.194, 6.677], [5.103, 0.162, 6.714], [3.623, 8.076, 7.26], [10.375, 3.631, 9.434], [6.924, 0.125, 10.349], [5.194, 0.178, 8.322], [0.514, 9.245, 5.657], [6.644, 5.122, 7.264], [0.252, 3.848, 5.765], [9.777, 5.136, 6.004], [3.378, 1.7, 14.266], [1.518, 4.046, 12.152], [8.309, 4.967, 5.282], [0.07, 3.723, 15.565], [5.373, 8.377, 21.773], [5.374, 5.658, 21.588], [1.876, 6.913, 23.17], [1.875, 5.659, 21.588], [6.056, 0.121, 16.073], [8.718, 3.097, 19.479], [5.371, 1.657, 23.162], [2.774, 6.936, 18.501], [3.621, 0.364, 23.526], [3.89, 1.853, 19.665], [7.122, 9.495, 22.059], [0.123, 4.25, 22.076], [1.87, 3.132, 21.78], [2.53, 7.308, 16.45], [7.119, 2.805, 23.596], [8.87, 1.657, 23.164], [8.872, 3.136, 21.783], [8.676, 7.449, 18.026], [4.393, 6.383, 19.585], [9.282, 2.356, 17.716], [7.122, 8.059, 23.592], [1.866, 0.409, 21.575], [8.877, 5.664, 21.594], [8.869, 0.41, 21.575], [1.875, 8.379, 21.772], [7.152, 4.487, 19.892], [0.12, 2.804, 23.598], [5.371, 0.406, 21.574], [5.247, 2.462, 17.41], [3.622, 4.247, 22.069], [2.043, 2.488, 19.592], [2.234, 5.447, 15.846], [8.786, 3.816, 16.418], [3.624, 8.061, 23.591], [1.99, 9.287, 18.873], [8.872, 9.176, 18.999], [8.161, 0.09, 15.292], [1.49, 0.704, 18.775], [3.566, 4.378, 19.999], [5.374, 6.911, 23.171], [5.931, 7.373, 18.889], [5.235, 5.087, 18.339], [0.191, 3.653, 20.016], [7.119, 0.363, 23.531], [3.626, 5.616, 23.543], [7.125, 5.074, 16.439], [8.996, 4.787, 18.226], [7.836, 8.666, 15.196], [3.624, 9.496, 22.055], [7.28, 9.496, 19.943], [0.786, 8.118, 17.49], [7.124, 5.616, 23.549], [7.012, 2.032, 19.482], [8.874, 8.382, 21.781], [0.179, 9.025, 19.892], [9.74, 8.108, 16.07], [5.373, 3.132, 21.777], [0.131, 5.617, 23.552], [1.869, 1.657, 23.163], [9.243, 6.34, 15.357], [5.328, 3.196, 19.232], [7.167, 5.885, 18.282], [3.594, 9.148, 19.939], [0.124, 9.498, 22.057], [0.118, 0.363, 23.532], [8.876, 6.914, 23.177], [4.498, 9.523, 15.428], [7.122, 4.25, 22.074], [3.186, 9.402, 17.033], [3.62, 2.805, 23.592], [0.128, 8.06, 23.59], [4.906, 2.058, 14.516], [10.103, 10.039, 15.062], [2.361, 2.552, 15.15], [0.439, 6.086, 19.25], [7.638, 2.237, 15.602], [5.401, -0.022, 18.992], [8.918, 10.09, 17.238], [4.368, 7.56, 15.557], [6.75, 6.655, 14.678], [0.636, 1.149, 16.642], [1.159, 7.821, 14.998], [5.283, 9.114, 13.518], [1.766, 3.837, 16.186], [5.922, 1.958, 15.946], [1.028, 9.52, 13.321], [1.826, 3.267, 17.798], [0.499, 5.703, 13.995]]}, "run_times": ["melt and quench of 2 cells with the learned potential PET-MAD, 64 runs (161 atoms): 2,512 to 5,317 s each on 4 vCPUs (AMD EPYC, Intel Xeon).", "r²SCAN relaxation, 128 runs (161 atoms): 124 to 1,238 s each on 16 vCPUs (AMD EPYC, Intel Xeon).", "HSE06 single point, 4 runs (161 atoms): 548 to 778 s each on 16 vCPUs (AMD EPYC, Intel Xeon)."]}